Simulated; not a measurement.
{"material": "amorphous Si₆₅N₃₅ at 2.270 g/cm³", "family": "covalent amorphous films", "design": {"base": "Si", "second": "N", "second_percent": 35, "third": null, "third_percent": 0, "fourth": null, "fourth_percent": 0, "packing": 85}, "nominal_atomic_percent": {"N": 35.0, "Si": 65.0}, "method": "One cell of this glass, which learned potentials quenched from the melt and DFT then relaxed. One cell's values scatter about the glass's. Springs hindered gas molecules from forming while it was hot, and where there is Si they also hinder any O from bonding to C or H. The density is an input. So fast a quench leaves far more dangling bonds than a real film has, and the composition may really crystallise or unmix. VASP then calculated the cells in r²SCAN+rVV10 at one k-point, without spin. A cell counts as relaxed if no force is over 0.15 eV/Å. A learned potential proposes how the ions follow a strain or a field, and directions in which it slides are pinned. That can leave one cell's modulus a fifth too high. The moduli are Voigt's averages, an upper bound. Neighbours are counted within 0.4 Å of the sum of their covalent radii but not across four-membered rings, and their means are over the atoms other than hydrogen. The mean bond length averages each kind of bond's median, and leaves out bonds to hydrogen. The formation energy is from the elements' crystals and molecules, whose runs had their own cutoff and k-meshes, with no correction. The electrons' responses are plain r²SCAN's. The spectrum is of independent electrons on a finer mesh, with the empty bands raised by HSE06's shift. The index is at 633 nm, from ε∞ in a finite field, with that spectrum's dispersion. A defect's absorption can pull a cell's index below √ε∞.", "check_against_measurements": {"summary": "Against measurements on deposited films, at their measured densities, this method's mean error, and its root-mean-square error in a change, were: Young's modulus 15% high and 31% (9 cases, and 4 with no value); index 31% high and 76% (10 cases, and 7 with no value); dielectric constant κ 4% low and 23% (13 cases, and 1 with no value). Over amorphous materials of all sorts, they were 1% high and 2% for 50 bond lengths, and 1% high and 13% for 53 coordination numbers. The index did no better than predicting no change. No formation energy or thermal conductivity was compared.", "properties": {"Young's modulus": {"bar": "missed, with an error in a change of 31%, against a bar of 22% and 143% for predicting no change", "least_change_taken_as_resolved": "37%"}, "dielectric constant κ": {"bar": "missed, with an error in a change of 23%, against a bar of 15% and 40% for predicting no change", "least_change_taken_as_resolved": "27%"}, "mean bond length": {"bar": "missed, with an error in a change of 2.7% among films, against a bar of 2% and 22% for predicting no change", "least_change_taken_as_resolved": "4%"}, "mean coordination number": {"bar": "missed, with an error in a change of 13% (15% among films), against a bar of 10% and 69% for predicting no change", "least_change_taken_as_resolved": "17%"}}, "failed": {"refractive index": "an error in a change of 76%, against a bar of 3.5% and 18% for predicting no change"}}, "atoms_in_the_cell": {"N": 34, "Si": 63}, "density_g_per_cm3": 2.27, "youngs_modulus_gpa": 136.723, "mean_coordination": 3.567, "mean_bond_length_angstrom": 2.025, "formation_energy_ev_per_atom": -0.475, "pressure_gpa": -5.828, "static_dielectric_constant": 11.621, "refractive_index": 2.916, "bulk_modulus_gpa": 72.746, "shear_modulus_gpa": 57.604, "electronic_dielectric_constant": 8.565, "hse06_gap_between_levels_at_gamma_ev": 0.746, "failures": [], "structure_from_the_learned_potential": {"cubic_cell_side_angstrom": 11.799, "positions_angstrom": {"N": [[11.592, 7.359, 8.932], [8.429, 8.144, 5.938], [10.137, 7.797, 2.085], [8.471, 7.75, 8.666], [5.827, 11.405, 8.915], [11.062, 9.669, 7.165], [9.053, 5.537, 6.917], [0.353, 4.978, 10.551], [9.421, 2.526, 7.427], [1.769, 9.266, 8.518], [2.458, 9.199, 11.417], [0.164, 7.563, 11.679], [9.347, 8.589, 11.381], [0.43, 9.692, 1.683], [10.474, 0.17, 8.512], [9.435, 6.129, 4.205], [11.446, 0.145, 3.001], [10.757, 2.54, 9.932], [4.301, 9.256, 9.725], [1.633, 9.209, 5.709], [10.145, 0.218, 5.707], [2.351, 6.866, 9.824], [3.522, 7.55, 7.374], [11.262, 7.148, 6.139], [11.379, 4.64, 7.851], [9.401, 5.108, 9.688], [11.006, 9.499, 4.321], [8.189, 1.073, 9.673], [3.982, 10.282, 6.947], [7.821, 10.095, 10.254], [11.33, 4.371, 2.841], [8.325, 10.556, 7.61], [10.174, 3.476, 5.277], [6.141, 8.807, 7.547]], "Si": [[11.478, 8.594, 2.863], [4.266, 1.832, 2.405], [8.85, 5.547, 11.321], [4.405, 10.957, 5.326], [7.875, 8.847, 7.424], [2.69, 9.107, 7.066], [8.724, 0.126, 1.055], [0.952, 4.069, 0.183], [9.255, 10.311, 11.258], [7.509, 1.742, 4.297], [5.263, 7.301, 7.183], [6.221, 10.135, 3.726], [1.226, 4.904, 2.427], [11.075, 11.07, 9.925], [10.033, 4.08, 6.885], [2.739, 8.569, 9.814], [2.779, 0.409, 1.243], [0.167, 6.311, 7.551], [1.338, 8.528, 0.747], [10.325, 11.176, 4.138], [9.54, 6.784, 5.807], [10.947, 4.261, 9.533], [8.092, 11.521, 3.246], [9.9, 4.472, 3.866], [4.021, 10.078, 11.426], [3.707, 8.124, 3.421], [1.66, 7.199, 2.69], [4.25, 3.488, 5.637], [6.73, 6.573, 11.02], [10.26, 7.408, 0.376], [6.543, 6.884, 1.57], [3.921, 2.438, 9.97], [3.534, 3.971, 3.329], [10.824, 1.028, 1.559], [8.722, 7.182, 2.938], [5.236, 8.979, 1.796], [7.759, 3.7, 2.922], [5.708, 5.196, 3.116], [6.058, 5.646, 8.751], [7.756, 1.673, 11.332], [8.045, 8.357, 10.257], [2.587, 6.24, 8.142], [0.039, 9.142, 8.66], [5.45, 6.924, 4.758], [8.452, 5.981, 8.48], [5.135, 1.459, 4.744], [1.112, 11.068, 2.545], [11.716, 8.853, 5.792], [7.395, 8.281, 4.494], [8.687, 3.548, 0.712], [11.736, 1.316, 10.957], [0.671, 6.672, 10.296], [2.084, 2.08, 11.42], [5.074, 9.957, 8.315], [10.925, 3.333, 1.467], [9.675, 1.645, 8.891], [2.473, 9.974, 4.309], [9.99, 11.035, 7.176], [4.131, 4.206, 8.099], [5.472, 1.971, 0.028], [9.423, 1.894, 5.758], [4.812, 0.251, 10.257], [7.551, 11.308, 9.072]]}}, "structure_relaxed_by_dft": {"cubic_cell_side_angstrom": 11.799, "positions_angstrom": {"N": [[11.591, 7.355, 8.936], [8.411, 8.14, 5.947], [10.136, 7.769, 2.094], [8.458, 7.756, 8.679], [5.847, 11.412, 8.909], [11.058, 9.666, 7.164], [9.05, 5.537, 6.923], [0.358, 4.965, 10.55], [9.422, 2.521, 7.416], [1.757, 9.258, 8.521], [2.449, 9.178, 11.434], [0.163, 7.537, 11.693], [9.34, 8.583, 11.397], [0.397, 9.698, 1.667], [10.469, 0.174, 8.506], [9.405, 6.14, 4.221], [11.447, 0.125, 3.006], [10.763, 2.533, 9.923], [4.269, 9.308, 9.721], [1.624, 9.222, 5.71], [10.135, 0.214, 5.707], [2.354, 6.867, 9.825], [3.522, 7.564, 7.365], [11.257, 7.151, 6.143], [11.377, 4.638, 7.849], [9.414, 5.117, 9.688], [10.981, 9.495, 4.322], [8.2, 1.072, 9.684], [3.979, 10.296, 6.946], [7.828, 10.102, 10.269], [11.307, 4.427, 2.822], [8.333, 10.546, 7.624], [10.156, 3.487, 5.268], [6.133, 8.818, 7.548]], "Si": [[11.461, 8.6, 2.871], [4.288, 1.793, 2.355], [8.867, 5.547, 11.325], [4.383, 10.964, 5.325], [7.871, 8.851, 7.435], [2.681, 9.116, 7.074], [8.736, 0.122, 1.063], [0.96, 4.074, 0.192], [9.27, 10.309, 11.264], [7.559, 1.751, 4.244], [5.259, 7.316, 7.183], [6.22, 10.144, 3.749], [1.18, 4.965, 2.408], [11.066, 11.069, 9.917], [10.032, 4.083, 6.888], [2.732, 8.574, 9.822], [2.799, 0.34, 1.221], [0.172, 6.312, 7.55], [1.323, 8.519, 0.759], [10.307, 11.17, 4.136], [9.53, 6.789, 5.823], [10.952, 4.253, 9.528], [8.085, 11.494, 3.227], [9.89, 4.493, 3.864], [3.982, 10.132, 11.454], [3.711, 8.095, 3.436], [1.646, 7.224, 2.738], [4.31, 3.519, 5.509], [6.72, 6.576, 11.023], [10.256, 7.398, 0.378], [6.521, 6.889, 1.59], [3.948, 2.41, 9.992], [3.499, 3.93, 3.225], [10.822, 1.046, 1.59], [8.722, 7.191, 2.955], [5.22, 8.98, 1.813], [7.799, 3.689, 2.876], [5.74, 5.137, 3.129], [6.068, 5.681, 8.765], [7.775, 1.664, 11.343], [8.027, 8.362, 10.277], [2.598, 6.254, 8.146], [0.026, 9.131, 8.662], [5.466, 6.906, 4.771], [8.453, 5.984, 8.489], [5.204, 1.448, 4.66], [1.117, 11.057, 2.537], [11.708, 8.853, 5.785], [7.375, 8.284, 4.504], [8.712, 3.536, 0.668], [11.734, 1.314, 10.965], [0.672, 6.664, 10.301], [2.085, 2.073, 11.43], [5.071, 9.975, 8.314], [10.929, 3.328, 1.467], [9.672, 1.645, 8.887], [2.478, 9.956, 4.309], [9.987, 11.031, 7.178], [4.168, 4.259, 8.171], [5.478, 1.977, 0.036], [9.423, 1.896, 5.752], [4.875, 0.249, 10.282], [7.567, 11.301, 9.075]]}}, "run_times": ["melt and quenches on learned NEPs in LAMMPS, and an anneal on PET-MAD-S 1.6, 6 runs (97 to 102 atoms): 2,226 to 2,858 s each on 4 vCPUs (Intel Xeon).", "r²SCAN+rVV10 relaxation in VASP, 6 runs (97 to 102 atoms): 331 to 1,803 s each on 16 vCPUs (AMD EPYC, Intel Xeon).", "r²SCAN response to a field in VASP, 2 runs (97 to 98 atoms): 937 to 3,126 s each on 16 vCPUs (AMD EPYC, Intel Xeon).", "r²SCAN response to a field in VASP (again, by damped steps, as the Born charges had missed their sum rule) (97 atoms): 7,864 s on 16 vCPUs (AMD EPYC).", "r²SCAN+rVV10 force constants in VASP, 2 runs (97 to 98 atoms): 646 to 1,352 s each on 16 vCPUs (AMD EPYC, Intel Xeon).", "r²SCAN+rVV10 elastic constants in VASP, 6 runs (97 to 102 atoms): 1,005 to 1,779 s each on 16 vCPUs (AMD EPYC, Intel Xeon).", "HSE06 levels in VASP, 4 runs (97 to 102 atoms): 132 to 633 s each on 16 vCPUs (AMD EPYC, Intel Xeon).", "r²SCAN optical spectrum in VASP, 4 runs (97 to 102 atoms): 408 to 1,054 s each on 16 vCPUs (AMD EPYC, Intel Xeon).", "r²SCAN response to a field in VASP, with no result, 2 runs: 83 to 125 s each on 16 vCPUs (AMD EPYC)."]}